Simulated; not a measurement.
{"formula": "CuMg3O4", "space_group": "Pm-3m", "property": "lattice thermal conductivity", "of": {"temperature_K": 300}, "method": {"name": "harmonic phonons by finite displacements in r²SCAN", "program": "Our DFT code for the forces and phonopy 4.13 for the interpolation, with our own scripts for the force constants and sums", "known_error": "In our tests of r²SCAN, 11 of 136 crystals with a measured structure had an imaginary mode, and in 7 crystals whose lowest mode was at 20i to 73i cm⁻¹, VASP's lay within 9 cm⁻¹ of it."}, "notes": ["Its magnetic state has less symmetry than its space group, as has any distortion that comes with it, which can split modes, and where it makes two kinds of one named point, the softer is listed.", "The electrons are smeared by 0.15 eV, which weakens any anomaly that comes from the Fermi surface.", "The k-points can move a metal's low modes far: in our tests a denser mesh raised one by half in one metal, and made a large imaginary one real in another.", "The spectrum is that of this magnetic state, and weak moments that the real metal lacks could hide an instability.", "The remaining notes are on the crystal's structure and ground state.", "Without a U, r²SCAN can turn an insulating oxide or halide with moments into a metal.", "r²SCAN can give a metal moments that are too large, or that the real one lacks, and can choose the wrong order."], "caution": "Some of these results are doubtful; see the notes after them.", "structure": {"cell": {"a": 4.199}, "sites": [["Cu", "1a", 0, 0, 0], ["Mg", "3c", 0, 0.5, 0.5], ["O", "1b", 0.5, 0.5, 0.5], ["O", "3d", 0.5, 0, 0]], "relaxed_in": "r²SCAN", "starting_structure": "a calculated one from the Materials Project"}, "values": {"conductivity_W_per_m_K": null}, "ground_state": {"method": "r²SCAN", "program": "our DFT code", "energy_above_hull_meV_per_atom": 30, "magnetic_order": "antiferromagnetic"}, "notes_on_the_results": {"notes": ["No conductivity was calculated, since the Boltzmann equation needs every phonon to be real.", "The imaginary modes weren't calculated again with more k-points, although too few can make one where the bands are steep.", "There are imaginary modes at 3 of the 6 wavevectors that were calculated. The lowest calculated mode is 375i cm⁻¹ at R. It has 100% of its kinetic energy on O. O moves furthest. So in r²SCAN the crystal would distort at 0 K, but that functional can invent such a mode in a magnetic metal. In our test it gave a stable ferromagnet (hcp Co) a mode of about 250i cm⁻¹ in two codes, where PBEsol has a real one at 266 cm⁻¹.", "The remaining notes are on the crystal's structure and ground state.", "In its magnetic order, a distortion strains the crystal by up to 0.3%, which is averaged out in the structure that is given."]}, "run_times": {"this_property": ["Our DFT code, r²SCAN single point, 29 runs (spin-polarised): from 16 s (16 atoms, 576 k-points) to 2.6 min (32 atoms, 288 k-points) on 16 vCPUs (AMD EPYC), summing to 34 min.", "phonopy, phonon spectrum and thermal properties from given force constants (8 atoms): 2 s on 4 vCPUs (Intel Xeon).", "phonopy, phonon density of states from given force constants (8 atoms): 1 s on 4 vCPUs (Intel Xeon).", "Together these used 9.2 vCPU-hours."]}}